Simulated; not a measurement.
{"material": "amorphous La₆₀Al₂₁Zr₁₀Ta₉ oxide", "family": "amorphous high-κ oxides", "design": {"base": "La", "second": "Zr", "second_percent": 10, "third": "Al", "third_percent": 21, "fourth": "Ta", "fourth_percent": 9, "nitrogen": 0}, "nominal_atomic_percent": {"Al": 7.95, "La": 22.73, "O": 62.12, "Ta": 3.41, "Zr": 3.79}, "method": "One cell of this glass, which learned potentials quenched from the melt and DFT then relaxed. One cell's values scatter about the glass's. Springs kept the hot anions from pairing. So fast a quench leaves more disorder than a real glass has, and the composition may really crystallise or unmix. VASP then calculated the cells in r²SCAN+rVV10 at one k-point, without spin. A cell counts as relaxed if no force is over 0.15 eV/Å. A learned potential proposes how the ions follow a strain or a field, and directions in which it slides are pinned. That can leave one cell's modulus a fifth too high. The moduli are Voigt's averages, an upper bound. Neighbours are counted within 1.32 times the cation's usual distance to its three nearest anions, and their means are over the cations. The mean bond length averages each kind of bond's median. The formation energy is from the elements' crystals and molecules, whose runs had their own cutoff and k-meshes, with no correction. The electrons' responses are plain r²SCAN's. The spectrum is of independent electrons on a finer mesh, with the empty bands raised by HSE06's shift. Tauc's line is fitted where α is 30,000 to 200,000 per cm, and no gap is given where it ends well below the cells' lowest transitions. The index is at 633 nm, from ε∞ in a finite field, with that spectrum's dispersion.", "check_against_measurements": {"summary": "Against measurements on dense films and bulk glasses of oxides and oxynitrides, this method's mean error, and its root-mean-square error in a change, were: density 1% low and 5% (45 cases); Young's modulus 18% low and 21% (29 cases); index 1% high and 3% (34 cases); dielectric constant κ 3% low and 37% (76 cases); Tauc gap 13% low and 23% (31 cases, and 1 with no value). Over amorphous materials of all sorts, they were 1% high and 2% for 50 bond lengths, and 1% high and 13% for 53 coordination numbers. No formation energy or thermal conductivity was compared.", "properties": {"density": {"bar": "met", "least_change_taken_as_resolved": "12%"}, "Young's modulus": {"bar": "missed, with an error in a change of 21% (23% among films), against a bar of 11% and 64% for predicting no change", "least_change_taken_as_resolved": "26%"}, "refractive index": {"bar": "missed, with an error in a change of 4.1% among films, against a bar of 3.5% and 19% for predicting no change", "least_change_taken_as_resolved": "7%"}, "dielectric constant κ": {"bar": "missed, with an error in a change of 37% (45% among films), against a bar of 15% and 90% for predicting no change", "least_change_taken_as_resolved": "57%"}, "Tauc gap": {"bar": "missed, with an error in a change of 23%, against a bar of 9% and 39% for predicting no change", "least_change_taken_as_resolved": "26%"}, "mean bond length": {"bar": "missed, with an error in a change of 2.7% among films, against a bar of 2% and 22% for predicting no change", "least_change_taken_as_resolved": "4%"}, "mean coordination number": {"bar": "missed, with an error in a change of 13% (15% among films), against a bar of 10% and 69% for predicting no change", "least_change_taken_as_resolved": "17%"}}}, "known_limit": "In the comparison with measurements, five of nine films with much La or Zr had a calculated κ of 1.6 to 1.8 times the measured one, though two of LaLuO₃ had a third too little. So a rise in κ that comes from adding either may not be real.", "atoms_in_the_cell": {"Al": 8, "La": 23, "O": 62, "Ta": 3, "Zr": 4}, "density_g_per_cm3": 5.806, "youngs_modulus_gpa": 85.652, "mean_coordination": 6.237, "mean_bond_length_angstrom": 2.323, "formation_energy_ev_per_atom": -3.58, "static_dielectric_constant": 20.879, "refractive_index": 2.006, "tauc_gap_ev": 5.185, "bulk_modulus_gpa": 83.371, "shear_modulus_gpa": 32.23, "electronic_dielectric_constant": 3.907, "hse06_gap_between_levels_at_gamma_ev": 5.045, "failures": [], "structure_from_the_learned_potential": {"cubic_cell_side_angstrom": 11.463, "positions_angstrom": {"Al": [[5.928, 4.759, 8.946], [7.398, 6.613, 10.6], [6.344, 10.874, 3.701], [0.67, 1.432, 2.122], [7.538, 4.5, 1.229], [6.811, 2.098, 2.715], [1.928, 8.431, 10.958], [0.669, 9.758, 8.463]], "La": [[6.784, 6.658, 6.479], [1.021, 5.944, 8.985], [0.923, 10.808, 5.33], [2.845, 0.236, 9.83], [4.724, 4.593, 3.743], [4.735, 7.658, 8.872], [0.122, 10.104, 1.053], [10.457, 6.218, 0.682], [6.846, 2.257, 6.416], [4.122, 6.288, 0.658], [8.406, 10.089, 6.086], [7.489, 7.54, 2.751], [3.638, 1.244, 4.176], [5.284, 9.802, 0.515], [4.816, 2.881, 0.192], [4.422, 10.38, 6.76], [0.886, 3.017, 10.903], [9.073, 4.219, 8.823], [8.888, 9.333, 9.511], [3.395, 8.71, 3.271], [0.589, 3.269, 5.931], [8.653, 0.784, 0.353], [3.669, 3.066, 7.629]], "O": [[10.132, 2.378, 7.621], [2.383, 1.709, 6.181], [8.708, 8.019, 7.28], [4.903, 3.065, 5.516], [8.503, 0.82, 5.539], [3.144, 10.332, 4.88], [7.656, 2.952, 3.981], [2.18, 3.906, 4.072], [10.868, 4.899, 10.174], [4.599, 9.966, 9.468], [5.784, 0.211, 5.177], [8.023, 4.506, 6.344], [1.711, 4.172, 7.824], [1.417, 5.324, 0.503], [2.016, 10.344, 7.531], [8.32, 0.612, 9.066], [5.152, 0.663, 10.962], [1.351, 9.859, 10.102], [6.881, 10.042, 7.967], [0.602, 3.177, 1.896], [0.951, 9.048, 3.24], [4.976, 8.133, 6.629], [9.894, 8.205, 2.355], [7.421, 2.74, 1.178], [4.983, 5.326, 7.58], [10.208, 3.533, 4.362], [9.432, 6.702, 4.745], [7.125, 6.125, 8.911], [1.607, 0.574, 3.279], [10.127, 10.8, 10.883], [1.201, 0.823, 0.541], [10.624, 5.475, 7.427], [3.059, 2.53, 10.086], [4.932, 10.668, 2.685], [2.934, 8.981, 0.823], [7.292, 10.444, 10.938], [7.5, 0.484, 2.78], [4.909, 4.892, 10.342], [2.795, 7.253, 10.023], [10.596, 10.659, 8.053], [11.105, 1.206, 5.13], [5.126, 2.37, 2.678], [8.654, 5.29, 2.332], [6.723, 3.239, 8.719], [0.701, 1.182, 9.169], [3.02, 6.268, 2.866], [5.012, 0.954, 8.013], [0.348, 7.965, 0.066], [5.327, 7.943, 2.125], [10.472, 9.128, 5.206], [3.336, 4.044, 1.588], [6.729, 5.914, 4.297], [10.392, 0.86, 2.268], [8.034, 5.051, 11.126], [5.94, 5.054, 1.637], [0.605, 7.065, 5.345], [8.769, 7.604, 10.99], [0.205, 6.1, 2.837], [0.097, 8.103, 8.197], [9.993, 2.216, 10.398], [5.953, 7.562, 10.923], [7.201, 9.397, 4.183]], "Ta": [[11.137, 7.766, 3.788], [1.699, 4.801, 2.406], [10.318, 1.038, 8.876]], "Zr": [[8.662, 4.803, 4.433], [6.301, 0.017, 9.294], [9.542, 1.625, 4.053], [10.485, 7.267, 6.628]]}}, "structure_relaxed_by_dft": {"cubic_cell_side_angstrom": 11.494, "positions_angstrom": {"Al": [[5.952, 4.761, 8.973], [7.451, 6.624, 10.601], [6.349, 10.9, 3.682], [0.686, 1.423, 2.138], [7.562, 4.512, 1.234], [6.827, 2.096, 2.714], [1.929, 8.455, 10.964], [0.66, 9.789, 8.481]], "La": [[6.821, 6.644, 6.501], [0.998, 5.969, 8.987], [0.934, 10.795, 5.347], [2.849, 0.242, 9.889], [4.716, 4.592, 3.745], [4.752, 7.65, 8.911], [0.14, 10.141, 1.033], [10.487, 6.241, 0.673], [6.878, 2.26, 6.402], [4.128, 6.309, 0.666], [8.402, 10.102, 6.047], [7.468, 7.521, 2.754], [3.643, 1.244, 4.202], [5.31, 9.843, 0.488], [4.826, 2.902, 0.213], [4.433, 10.416, 6.796], [0.902, 3.048, 10.963], [9.111, 4.191, 8.863], [8.896, 9.384, 9.521], [3.376, 8.768, 3.222], [0.583, 3.22, 5.985], [8.678, 0.796, 0.369], [3.689, 3.083, 7.663]], "O": [[10.155, 2.353, 7.695], [2.399, 1.706, 6.207], [8.708, 8.056, 7.298], [4.918, 3.075, 5.533], [8.53, 0.815, 5.531], [3.157, 10.328, 4.898], [7.694, 2.947, 3.971], [2.198, 3.914, 4.09], [10.903, 4.912, 10.19], [4.644, 9.987, 9.486], [5.796, 0.208, 5.165], [8.028, 4.485, 6.351], [1.717, 4.179, 7.859], [1.387, 5.323, 0.527], [2.01, 10.363, 7.537], [8.324, 0.706, 9.194], [5.164, 0.677, 11.009], [1.347, 9.885, 10.115], [6.96, 10.204, 7.97], [0.625, 3.169, 1.935], [0.916, 9.067, 3.217], [5.078, 8.197, 6.713], [9.88, 8.193, 2.346], [7.424, 2.751, 1.171], [4.991, 5.357, 7.625], [10.241, 3.527, 4.408], [9.432, 6.717, 4.763], [7.167, 6.101, 8.929], [1.623, 0.548, 3.29], [10.185, 10.895, 10.853], [1.238, 0.817, 0.556], [10.614, 5.498, 7.449], [3.073, 2.543, 10.144], [4.93, 10.69, 2.673], [2.94, 9.04, 0.778], [7.322, 10.491, 10.974], [7.502, 0.474, 2.759], [4.95, 4.911, 10.383], [2.787, 7.258, 10.045], [10.621, 10.699, 8.094], [11.146, 1.173, 5.13], [5.137, 2.375, 2.693], [8.691, 5.277, 2.343], [6.703, 3.221, 8.727], [0.727, 1.198, 9.217], [3.021, 6.295, 2.877], [4.984, 0.956, 8.051], [0.36, 7.996, 0.071], [5.317, 7.963, 2.099], [10.478, 9.16, 5.195], [3.349, 4.084, 1.592], [6.729, 5.913, 4.316], [10.436, 0.849, 2.269], [8.066, 5.07, 11.168], [5.969, 5.086, 1.646], [0.577, 7.102, 5.359], [8.838, 7.614, 10.942], [0.198, 6.11, 2.859], [0.092, 8.134, 8.203], [10.058, 2.24, 10.491], [6.013, 7.588, 10.941], [7.201, 9.415, 4.145]], "Ta": [[11.123, 7.786, 3.787], [1.687, 4.822, 2.439], [10.367, 1.022, 8.986]], "Zr": [[8.692, 4.802, 4.442], [6.336, 0.087, 9.332], [9.586, 1.62, 4.058], [10.5, 7.289, 6.644]]}}, "run_times": ["melt and quench on the learned potential PET-MAD-S 1.6 (with VASP's single points, to correct its pressure), 6 runs (98 to 101 atoms): 4,622 to 13,225 s each on 4 vCPUs (AMD EPYC, Intel Xeon).", "r²SCAN+rVV10 relaxation in VASP, 6 runs (98 to 101 atoms): 484 to 2,150 s each on 16 vCPUs (AMD EPYC, Intel Xeon).", "r²SCAN response to a field in VASP, 4 runs (98 to 100 atoms): 3,231 to 4,818 s each on 16 vCPUs (AMD EPYC).", "r²SCAN+rVV10 force constants in VASP, 4 runs (98 to 100 atoms): 894 to 1,394 s each on 16 vCPUs (AMD EPYC, Intel Xeon).", "r²SCAN+rVV10 elastic constants in VASP, 6 runs (98 to 101 atoms): 945 to 2,545 s each on 16 vCPUs (AMD EPYC, Intel Xeon).", "HSE06 levels in VASP, 4 runs (98 to 100 atoms): 424 to 553 s each on 16 vCPUs (AMD EPYC, Intel Xeon).", "r²SCAN optical spectrum in VASP, 4 runs (98 to 100 atoms): 864 to 2,116 s each on 16 vCPUs (AMD EPYC, Intel Xeon).", "r²SCAN response to a field in VASP (again, by damped steps, as the Born charges had missed their sum rule) (100 atoms): 5,344 s on 16 vCPUs (AMD EPYC)."]}